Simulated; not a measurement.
{"formula": "Sc3PtZn3Si2", "space_group": "P-62m", "property": "optical response and colour of a metal", "method": {"name": "r²SCAN", "program": "dft", "known_error": "In our tests on 21 metals, its reflectance near 633 nm missed the measured one by 4 percentage points in the median, but by 19 to 28 in copper, TiN and AuAl₂, and in an earlier test by 38 in VN."}, "notes": ["The spectrum is that of independent particles, without local fields or spin–orbit coupling. The free electrons' damping isn't calculated, but taken as 0.1 eV. The transitions between bands are smeared by 0.1 eV, and their lifetimes, which would smooth peaks and dips, are left out.", "A reflectance is a flat surface's at normal incidence, and the colour is that of its mirror reflection in daylight. They and ε are means over polarisations. The film is free-standing and has that mean ε, and the sunlight is AM1.5G. The sphere is far smaller than the wavelength, and a value for a range is a mean over photon energy. The dip is the lowest clear local minimum from 390 to 750 nm, and its place is only rough.", "The lowest plasmon is taken as the first energy at which ε₁ rises through zero with an ε₂ under 2, or under 5 if that zero is sharp. The strongest peak of energy loss can lie far higher. Over 8 eV ε₁ often grazes zero, so the plasmon can be many eV wide, and another zero could have counted. Its energy hasn't been tested against measurement."], "values": {"unscreened_plasma_energy_of_free_electrons_eV": 2.96, "least_unscreened_plasma_energy_over_polarisations_eV": 2.79, "polarisation_of_plasmon_and_onset": "along c", "lowest_plasmon_eV": 15.19, "interband_onset_eV": null, "reflectance_percent": {"450 nm": 51, "550 nm": 49, "633 nm": 51, "650 nm": 51}, "permittivity_at_633_nm": {"ε1": 5.6, "ε2": 21}, "dip_in_reflectance": {"wavelength_nm": 510, "reflectance_percent": 45}, "interband_ε2": {"0.5 eV": 33, "0.75 eV": 37, "1 eV": 32, "1.25 eV": 24, "1.5 eV": 16, "2 eV": 20, "3 eV": 15, "5 eV": 11}, "colour_CIELAB": {"L*": 75, "a*": 4, "b*": -1, "C*": 4}, "sunlight_absorbed_by_an_opaque_piece_percent": 48, "daylight_through_a_10_nm_film_percent": 24, "width_of_hyperbolic_range_eV": 0.0, "absorption_of_a_small_sphere_in_water_um2_per_um3": {"400 to 700 nm": 13, "700 to 1350 nm": 5.6}, "mean_interband_ε2_from_800_to_2500_nm": 29}, "structure": {"cell": {"a": 6.561, "c": 4.056}, "sites": [["Sc", "3f", 0.4181, 0, 0], ["Pt", "1a", 0, 0, 0], ["Zn", "3g", 0.752, 0, 0.5], ["Si", "2d", "1/3", "2/3", 0.5]], "relaxed_in": "r²SCAN", "starting_structure": "a guess, made by putting other elements into another crystal's structure, and relaxing or resizing it with learned potentials"}, "ground_state": {"method": "r²SCAN", "program": "dft", "energy_above_hull_meV_per_atom": 0, "magnetic_order": "none"}, "notes_on_the_results": {"notes": ["The free electrons' plasma energy is 2.96 eV (2.8 across c and 3.3 along c). The plasmon is given for light polarised along c, where the crystal conducts best. That polarisation's ε₁ first rises through zero at 0.77 eV, but with an ε₂ of 30 that is too damped to count as a plasmon. The lowest zero that is sharp, or has little loss, is the plasmon at 15.19 eV.", "Up to 8 eV, the mean ε₂ of the transitions between bands has local peaks of 40 at 0.7 eV and 21 at 1.9 eV. For light polarised along c, the ε₂ of the transitions between bands is already over 1 at 0.3 eV, the lowest energy that is looked at, so no onset is given. A clear window, in which it stays under 1 just above the plasmon, is looked for only where the plasmon lies under 5 eV.", "Between 0.5 and 5 eV, a small sphere of it in water absorbs with its most prominent peak at 1.44 eV, where its cross-section for each volume is 7.5 μm² per μm³ and ε is 3.6 + 14i for the polarisation that absorbs most. By 5 eV that cross-section has risen further, to 49. The sphere's plasmon needs ε₁ near −3.5 and a small ε₂.", "From 3.65 eV to 4.29 eV, ε₁ is negative for one polarisation and positive for another, and that is the widest of several such stretches. But to count as hyperbolic it has to be larger in size than ε₂ in both, and no such range is 0.05 eV wide. Within that stretch it comes nearest at 4.08 eV, where ε is −1.4 + 11i across c and 5.0 + 13i along c."]}, "run_times": {"this_property": ["r²SCAN single point with independent-particle optics (9 atoms, 539 k-points, 66 empty bands, k·p interpolation between the k-points): 17 min on 4 vCPUs (AMD EPYC)."]}}